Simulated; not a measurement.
{"formula": "CaFeSi2O6", "space_group": "C2/c", "property": "the electronic and static permittivities, Born charges and optical vibrations at Γ", "method": {"name": "the dielectric response, starting from the crystal as relaxed in r²SCAN+D3", "program": "our DFT code", "run_in": "PBEsol+U", "as_run": ["Perturbation theory here doesn't take r²SCAN+D3 with spin, so the crystal was relaxed again in PBEsol+U, with a U of 3.5 eV on Fe. Its cell is then 1.5% larger, and its gap on the k-mesh is 2.89 eV."], "in_general": "Perturbation theory gives the electronic permittivity and Born charges, without dispersion corrections. Where it can't take the ground state's functional, the crystal is relaxed in another. Harmonic vibrations give the ions' part. Against measurements, r²SCAN's electronic permittivity was typically 5% off (HSE06's 2%), at worst 31% high or 66% low, and the top frequency 3%. Across 120 crystals, r²SCAN's static permittivity was typically 4% off below 20, and 21% above. Our DFT code gives the electrons' response and force constants. A repeat uses VASP. Our own scripts take slopes where VASP gives only forces or Berry phases, impose symmetry and sum rules, find the modes, and apply Gonze and Lee's formulas.", "caveats": ["In our tests on other crystals, without a U, PBEsol's electronic permittivity was typically 10% above measurement, and more at narrow gaps."]}, "notes": ["Our DFT code calculated the response to a field and the vibrations at Γ by perturbation theory in PBEsol+U, for the relaxed crystal, in its magnetic order and averaged over that order's domains."], "values": {"electronic_permittivity": 3.36, "static_permittivity": 9.8, "refractive_index": 1.833, "birefringence": 0.036, "lowest_optical_vibration_at_Γ_in_cm⁻¹": 104, "highest_vibration_at_Γ_without_the_longitudinal_shift_in_cm⁻¹": 1025, "highest_vibration_at_Γ_with_the_longitudinal_shift_in_cm⁻¹": 1097}, "structure": {"cell": {"a": 9.819, "b": 8.946, "c": 5.213, "beta": 104.22}, "sites": [["Ca", "4e", 0, 0.1989, 0.25], ["Fe", "4e", 0, 0.5889, 0.25], ["Si", "8f", 0.2115, 0.0938, 0.7679], ["O", "8f", 0.1203, 0.408, 0.154], ["O", "8f", 0.1359, 0.2485, 0.6753], ["O", "8f", 0.149, 0.0216, 0.0106]], "relaxed_in": "r²SCAN+D3", "starting_structure": "a measured one from the Crystallography Open Database"}, "notes_on_the_results": {"notes": ["Perturbation theory here doesn't take r²SCAN+D3 with spin, so the crystal was relaxed again in PBEsol+U, with a U of 3.5 eV on Fe. Its cell is then 1.5% larger, and its gap on the k-mesh is 2.89 eV. In our tests on other crystals, without a U, PBEsol's electronic permittivity was typically 10% above measurement, and more at narrow gaps.", "Electronic permittivity ε∞, with the ions held: 3.34 along b, and from 3.30 to 3.44 in the plane of a and c, with a mean of 3.36. Well below the gap and above the vibrations, the mean gives a refractive index of 1.833, and the birefringence is 0.036.", "Born charges in e, as means over directions: Ca +2.50, Fe +2.32, Si +3.26, O1 −1.87 (principal values −2.35, −1.69 and −1.56), O2 −1.88 (principal values −2.60, −1.69 and −1.34), O3 −1.92 (principal values −2.87, −1.50 and −1.39).", "Static permittivity, with the ions free and the cell held: 8.83 along b, and from 8.53 to 12.0 in the plane of a and c, with a mean of 9.78. Of the 6.42 that the ions add to the mean, 1.01 comes from the vibration at 118 cm⁻¹ (kinetic energy 44% Ca, 37% O and 17% Fe), 0.77 from that at 283 cm⁻¹ (40% O, 38% Ca and 14% Si) and 0.74 from that at 189 cm⁻¹ (41% Fe, 29% Ca and 27% O). The polar vibrations' mean frequency, weighted by what each adds and taken over inverse squares, is 202 cm⁻¹.", "Optical vibrations at Γ, without the longitudinal shift, run from 104 to 1025 cm⁻¹, and number 57. The lowest one's kinetic energy is 56% Ca, 16% Si, 16% O and 12% Fe, and the highest one's 57% O and 42% Si. With the field that a long polar wave brings, the highest frequency in any direction is 1097 cm⁻¹."]}, "run_times": {"this_calculation": ["Our DFT code, PBEsol+U single point, 3 runs (40 atoms, spin-polarised): from 10 s (24 k-points) to 52 s (96 k-points) on 16 vCPUs (AMD EPYC), summing to 78 s.", "Our DFT code, PBEsol+U search for the lowest filling of the orbitals (40 atoms, 8 k-points, spin-polarised, light settings): 61 s on 4 vCPUs (AMD EPYC).", "Our DFT code, PBEsol+U relaxation (40 atoms, 24 k-points, spin-polarised, 8 steps): 78 s on 16 vCPUs (AMD EPYC).", "Our DFT code, PBEsol+U single point with band energies, 2 runs (40 atoms, 96 k-points, spin-polarised): 43 s (bands at 22 k-points) and 2.3 min (bands at 107 k-points) on 16 vCPUs.", "Our DFT code, PBEsol+U DFPT Γ-point phonons, permittivity and Born charges with their ground state (40 atoms, 36 k-points, 4×4×4 k-mesh for the field's response in a reduced basis, spin-polarised): 6.8 h on 16 vCPUs (Intel Xeon).", "Together these used 110 vCPU-hours."]}}